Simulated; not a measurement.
{"formula": "Ba3FeO5", "space_group": "Pnma", "property": "Bader charges", "method": {"name": "r²SCAN+U (U = 2.5 eV on Fe), with Bader's analysis of the density", "program": "our DFT code", "known_error": "In our tests on over 100 crystals, our DFT code's and VASP's mean charges of an element differed by 0.01 e in the median, and by about 0.3 e at most, in perchlorates, where our DFT code's match a calculation with all the electrons."}, "notes": ["Sites are numbered by element in the order of the structure's list, and are given only where an element's atoms differ by 0.05 e or more.", "A Bader charge is not an oxidation state: in a salt it's usually smaller, and in an alloy it also counts how the atoms share the space.", "Our own script averages the atoms' charges, and gives any maximum of the density on a bond between two like atoms of a non-metal or metalloid to those atoms.", "The remaining notes are on the crystal's structure and ground state.", "Another structure of this formula, one from our own calculations in space group I422, lies 15 meV per atom below the crystal.", "A real form can lie above another if it is made at high pressure or temperature. DFT can also misrank two forms, as r²SCAN puts rutile above anatase, and hcp Co above bcc.", "In our tests on oxides, the gap in r²SCAN with a U missed measured ones by 0.5 eV on average, and was about as often too wide as too narrow.", "r²SCAN+U can choose the wrong magnetic order, or give one to a crystal that really has none."], "structure": {"cell": {"a": 10.433, "b": 8.344, "c": 7.263}, "sites": [["Ba", "4c", 0.0276, 0.25, 0.1235], ["Ba", "8d", 0.1823, 0.0266, 0.5762], ["Fe", "4c", 0.407, 0.25, 0.8007], ["O", "4c", 0.0032, 0.25, 0.4974], ["O", "4c", 0.2341, 0.25, 0.8401], ["O", "4c", 0.2824, 0.25, 0.3387], ["O", "8d", 0.0644, 0.5546, 0.2137]], "relaxed_in": "r²SCAN+U (U = 2.5 eV on Fe)", "starting_structure": "a calculated one from the Materials Project"}, "values": {"mean_charges_e": {"Ba": 1.55, "Fe": 1.73, "O": -1.27}, "charges_of_unlike_sites_e": {"O1": -1.21, "O2": -1.27, "O3": -1.45, "O4": -1.23}, "mean_basin_volumes_Å3": {"Ba": 23.7, "Fe": 8.4, "O": 15.7}}, "ground_state": {"method": "r²SCAN+U", "program": "our DFT code", "energy_above_hull_meV_per_atom": 22, "magnetic_order": "antiferromagnetic"}, "run_times": {"this_property": ["Our DFT code, r²SCAN+U single point with Bader charges (72 atoms, 45 k-points, spin-polarised): 3.6 min on 16 vCPUs (AMD EPYC)."]}}